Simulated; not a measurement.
{"formula": "NaBaSb", "space_group": "P-62m", "property": "band gap", "method": {"name": "HSE06, without phonons or spin–orbit coupling, but for the values that name the coupling", "program": "dft", "known_error": "In our tests on 150 semiconductors to which it gave 1 to 4 eV, HSE06 missed the measured gap by 0.3 eV on average, and was up to about 1 eV too narrow in ionic ones."}, "notes": ["The change that spin–orbit coupling makes to the gap is from HSE06 made self-consistent with it.", "In our tests on 16 gaps under 4 eV, HSE06 with the coupling was 0.2 eV narrower than measured on average, and it can be 1 eV narrower in an ionic crystal."], "caution": "The crystal's structure or ground state is in some doubt; see the notes after the results.", "structure": {"cell": {"a": 8.478, "c": 5.047}, "sites": [["Na", "3f", 0.2405, 0, 0], ["Ba", "3g", 0.5817, 0, 0.5], ["Sb", "1b", 0, 0, 0.5], ["Sb", "2c", "1/3", "2/3", 0]], "relaxed_in": "r²SCAN+rVV10", "starting_structure": "a calculated one from the Open Quantum Materials Database"}, "values": {"band_gap_eV": 1.35, "gap_type": "direct", "valence_top_at": "Γ", "conduction_bottom_at": "Γ", "least_direct_gap_eV": 1.35, "band_gap_with_spin_orbit_eV": 1.22, "least_direct_gap_with_spin_orbit_eV": 1.22}, "ground_state": {"method": "r²SCAN+rVV10", "program": "dft", "energy_above_hull_meV_per_atom": 0, "band_gap_eV": 1.12, "band_gap_with_spin_orbit_eV": 1.02, "magnetic_order": "none"}, "notes_on_the_results": {"notes": ["The remaining notes are on the crystal's structure and ground state.", "Only estimates put some other structures of this formula higher, so one may still be lower. They rest partly on a stored DFT result in the DFT code's r²SCAN, shifted by a fit to the scale of the DFT code's r²SCAN+rVV10, and partly on a structure that a learned potential relaxed, and DFT didn't."]}, "run_times": {"this_property": ["HSE06 single point with band energies (9 atoms, 96 k-points, bands at 1 k-point): 43 s on 16 vCPUs (Intel Xeon).", "HSE06 single point (9 atoms, 16 k-points): 7 s on 16 vCPUs (Intel Xeon).", "HSE06+SOC single point (9 atoms, 16 k-points): 62 s on 16 vCPUs (Intel Xeon).", "Together these used 30 vCPU-minutes."]}}